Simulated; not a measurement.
{"formula": "Li2Pd", "space_group": "P6/mmm", "property": "orbital make-up of the electronic states", "method": {"name": "r²SCAN, with Löwdin's projections of the states", "program": "our DFT code", "known_error": "In our tests on 61 crystals, our DFT code and VASP agreed within 0.05 eV on a centre and 1 point on a share nine times in ten, but another choice of orbitals often changes a share by 10 to 60% of itself, and typically moves a centre by 0.1 eV, or by 0.3 for an early metal's d and 0.7 for a metal's p."}, "notes": ["Our DFT code projects the states on free atoms' orbitals, made orthogonal by Löwdin's method, and our own script averages over energy, so counts and shares are approximate.", "A shell's centre is the mean energy of the middle 80% of its filled states, over all its element's atoms, and its marks are the means around their 10% and 90% points. Its count includes its share of the bonds, so a formally empty shell has one too.", "Energies are from the Fermi level, and states are counted down to −12 eV. A shell may have gaps between its marks, so its centre is a mean and needn't be a level. Weight in a distant band can pull a mark far out, and the centre too.", "Densities of states are of both spins, and are converged to about 5%, except beside narrow peaks and in dips. Those at the Fermi level are averaged over about 0.1 eV, so beside a steep edge they take in its tail."], "caution": "Some of these results are doubtful; see the notes after them.", "values": {"filled_shells": {"Pd 4d": {"electrons_per_atom": 9.6, "centre_eV": -2.66, "lower_mark_eV": -3.6, "upper_mark_eV": -1.5}}, "states_at_the_fermi_level_per_eV_per_atom": 0.23, "mean_states_per_eV_per_atom_in_ranges_from_the_fermi_level": {"−1.5 to 0 eV": 0.33, "−0.3 to 0 eV": 0.22, "0 to 0.3 eV": 0.24, "0 to 1.5 eV": 0.32}, "shares_at_the_fermi_level_percent": {"Pd 4d": 21, "the rest": 79}, "states_at_the_fermi_level_per_eV_per_atom_of_its_element": {"Pd 4d": 0.14}}, "structure": {"cell": {"a": 4.224, "c": 2.682}, "sites": [["Li", "2c", "1/3", "2/3", 0], ["Pd", "1b", 0, 0, 0.5]], "relaxed_in": "r²SCAN", "starting_structure": "a measured one from the Crystallography Open Database"}, "ground_state": {"method": "r²SCAN", "program": "our DFT code", "energy_above_hull_meV_per_atom": 0, "magnetic_order": "none"}, "notes_on_the_results": {"notes": ["Within 1.5 eV of the Fermi level the density of states, per eV and atom and averaged over about 0.1 eV, is highest (0.91) at −1.30 eV. Within 1.5 eV of the Fermi level it is lowest (0.17) at −1.00 eV.", "The rest of the states lies in shells that aren't named, such as most elements' outer s, or in no orbital, as between the atoms. At the Fermi level it is so large that the named shells are a poor description. Most metals' empty p shells aren't projected on, so their neighbours' counts and shares take in part of that weight."]}, "run_times": {"this_property": ["Our DFT code, r²SCAN single point with density of states (3 atoms, 1,300 k-points, 7,776-point k-mesh for the density of states): 8 s on 4 vCPUs (AMD EPYC)."]}}